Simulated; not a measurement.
{"formula": "FeF3·9H2O", "space_group": "R3", "property": "band gap", "method": {"name": "HSE06, without phonons or spin–orbit coupling", "program": "dft", "known_error": "In our tests on 44 magnetic insulators of 3d metals, HSE06 missed the measured gap, mostly an edge of absorption, by 0.7 eV on average, and was usually too wide."}, "notes": ["The least direct gap is taken within one spin.", "Excitations within a partly filled d shell can absorb light far below this gap.", "Coordinates of k are in the reciprocal axes of the conventional cell.", "The remaining notes are on the crystal's structure and ground state.", "r²SCAN+U+rVV10 can choose the wrong magnetic order, or give one to a crystal that really has none."], "caution": "The crystal's structure or ground state is in some doubt; see the notes after the results.", "structure": {"cell": {"a": 10.729, "c": 8.208}, "sites": [["Fe", "3a", 0, 0, -0.0005], ["O", "9b", 0.0024, 0.1544, 0.1392], ["O", "9b", 0.1566, 0.1526, 0.8642], ["O", "9b", 0.1859, 0.4287, 0.1033], ["H", "9b", 0.0013, 0.1874, 0.4982], ["H", "9b", 0.042, 0.8513, 0.7563], ["H", "9b", 0.075, 0.4831, 0.7893], ["H", "9b", 0.1494, 0.7424, 0.5536], ["H", "9b", 0.1778, 0.7197, 0.1543], ["H", "9b", 0.1834, 0.0414, 0.2494], ["F", "9b", 0.0858, 0.5711, 0.2491]], "relaxed_in": "r²SCAN+U+rVV10 (U = 2.5 eV on Fe)", "starting_structure": "a guess, made by putting other elements into another crystal's structure, and relaxing or resizing it with learned potentials"}, "values": {"band_gap_eV": 4.72, "gap_type": "between opposite spins", "valence_top_at": "zone-boundary point k = (0.5, 0, 0.5)", "conduction_bottom_at": "zone-boundary point k = (0.5, 0.5, 0)", "least_direct_gap_eV": 5.11, "least_direct_gap_at": "zone-boundary point k = (0.5, 0.5, 0)", "sizes_of_the_largest_moments_within_atomic_spheres_μB": {"Fe": 4.14}}, "ground_state": {"method": "r²SCAN+U+rVV10", "program": "dft", "energy_above_hull_meV_per_atom": 7, "band_gap_eV": 3.51, "magnetic_order": "ferromagnetic", "kind_of_order_is_decided_in_this_method": false}, "notes_on_the_results": {"notes": ["The valence top is in the majority spin, and the conduction bottom in the other.", "The remaining notes are on the crystal's structure and ground state.", "The magnetic order is undecided, since the lowest states are too close to rank with confidence.", "The gap depends on the order: in r²SCAN+U+rVV10 and on the same k-points, another state, with opposed spins and no net moment, has a gap that is 0.09 eV wider."]}, "run_times": {"this_property": ["HSE06 single point with band energies (31 atoms, 3×3×3 k-mesh, bands at 4 k-points, spin-polarised): 46 s on 16 vCPUs (Intel Xeon)."]}}